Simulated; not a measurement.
{"material": "amorphous Si₀.₆Ca₀.₄O₁.₆ on GaN", "family": "amorphous insulators on GaN and silicon carbide", "design": {"channel": "GaN", "host": "Si", "guest": "Ca", "share": 0.4, "nitrogen": 0}, "what": "one cell of amorphous Si₀.₆Ca₀.₄O₁.₆", "formula": "Ca18O72Si27", "method": "Quenched from the melt with the learned potential PET-MAD, which also gave the vibrations, and relaxed with its cell in r²SCAN (our DFT code). The gap with vibrations is from one snapshot, so its difference from the gap at rest is noisy. A gap is at Γ. It passes over one filled level for every 20 anions, and up to as many empty ones that are spread over fewer than ten atoms. The optical permittivity is from r²SCAN in VASP.", "check_against_measurements": {"summary": "Barriers for holes were compared with 18 photoemission values from three groups, mostly of simple oxides on GaN. A change of insulator within one group's values was 0.63 eV off, against 1.03 eV for predicting no change, but among the metal oxides alone it was hardly better than predicting no change. Barriers for electrons failed the same check (1.6 eV off, no better than no change), and oxynitrides, the interface's own dipole and the other properties are unchecked.", "properties": {"barrier for holes": {"bar": "missed, with an error in a change of 0.63 eV, where 0.5 was allowed and predicting no change gives 1.03", "least_change_taken_as_resolved": "0.65 eV"}}, "failed": {"barrier for electrons": "an error in a change of 1.63 eV, against a bar of 0.50 and 1.60 for predicting no change"}}, "known_limit": "Against 12 measured cases on GaN and SiC, ten of this method's conduction edges were within about 0.8 eV, as often high as low. MgO's was about 3 eV too low, and that of an oxide of Al and Ti 1.5 eV too high. So a change in the barrier for electrons between insulators was no better than predicting none.", "caveats": ["By our own rule, a cell is partly crystallised if its cations' strongest Bragg peak is over half a perfect crystal's. Glassy ones have 0.15 to 0.4 of it, and some lie between.", "The hybrid's gaps of these glasses can miss those of real films by about 2 eV either way. Silica's is 9.9 eV against a measured 8.9 (Afanas'ev and Stesmans, 2000), and MgO's barriers on GaN are 2.3 eV for holes and 0.1 for electrons, against a measured 1.2 and 2.8 (Supardan and colleagues, 2019)."], "quench_ps": 13.8, "partly_crystallised": false, "density_g_cm3": 2.505, "optical_permittivity_zz": 2.416, "gap_ev": {"r2scan": 4.698, "hse06": 5.728, "dielectric_dependent_pbe0": 8.044, "dielectric_dependent_pbe0_with_vibrations": 7.895}, "cations": {"Ca": {"anions_around": 5.556, "median_bond_angstrom": 2.368}, "Si": {"anions_around": 4.0, "median_bond_angstrom": 1.63}}, "largest_force_left_ev_angstrom": 0.034, "structure_from_learned_potential": {"lattice_angstrom": [[12.122, 0.0, 0.0], [0.0, 12.122, 0.0], [0.0, 0.0, 12.122]], "sites_fractional": [["Ca", 0.58, 0.9923, 0.9023], ["O", 0.8404, 0.6776, 0.6651], ["Ca", 0.4196, 0.2215, 0.8871], ["O", 0.9375, 0.8778, 0.6219], ["O", 0.5755, 0.3438, 0.9699], ["O", 0.7259, 0.8692, 0.6365], ["O", 0.6953, 0.188, 0.0572], ["Si", 0.0501, 0.5013, 0.242], ["O", 0.6485, 0.1925, 0.3055], ["Ca", 0.7522, 0.4996, 0.6048], ["O", 0.6093, 0.3676, 0.6086], ["O", 0.2161, 0.2951, 0.4454], ["O", 0.5964, 0.1678, 0.8585], ["O", 0.7002, 0.0412, 0.4461], ["Si", 0.7866, 0.8513, 0.9131], ["O", 0.2714, 0.8215, 0.6739], ["O", 0.7546, 0.4813, 0.2438], ["O", 0.4757, 0.5229, 0.91], ["O", 0.9833, 0.0627, 0.7325], ["O", 0.9496, 0.7023, 0.3235], ["O", 0.4091, 0.9642, 0.1914], ["O", 0.9588, 0.465, 0.3362], ["O", 0.8062, 0.3771, 0.4523], ["O", 0.281, 0.5482, 0.8264], ["O", 0.8856, 0.4, 0.7256], ["Ca", 0.0477, 0.4178, 0.9915], ["Si", 0.666, 0.2438, 0.9424], ["O", 0.9881, 0.2778, 0.109], ["Ca", 0.8255, 0.5746, 0.0823], ["Si", 0.0683, 0.6854, 0.3823], ["Si", 0.3366, 0.3439, 0.4203], ["O", 0.4956, 0.4518, 0.1324], ["Si", 0.3702, 0.454, 0.8532], ["O", 0.616, 0.9773, 0.2478], ["O", 0.1214, 0.8054, 0.3947], ["O", 0.2809, 0.6106, 0.0428], ["Si", 0.8234, 0.7029, 0.3695], ["Si", 0.1185, 0.5904, 0.6145], ["O", 0.3727, 0.6933, 0.4641], ["O", 0.4261, 0.1417, 0.0558], ["O", 0.0476, 0.0805, 0.5212], ["Ca", 0.3585, 0.7778, 0.0653], ["Ca", 0.8816, 0.002, 0.4504], ["O", 0.5329, 0.9438, 0.7149], ["Si", 0.8074, 0.4225, 0.837], ["O", 0.0203, 0.0265, 0.1014], ["O", 0.2422, 0.0061, 0.0665], ["O", 0.0234, 0.2228, 0.3241], ["Si", 0.1837, 0.7859, 0.7599], ["O", 0.247, 0.5742, 0.5915], ["Ca", 0.0317, 0.3373, 0.462], ["O", 0.4878, 0.829, 0.349], ["O", 0.1595, 0.9742, 0.2645], ["Ca", 0.4049, 0.8724, 0.5774], ["Si", 0.3957, 0.7303, 0.336], ["Si", 0.4819, 0.396, 0.6188], ["Si", 0.8211, 0.4663, 0.356], ["Si", 0.9757, 0.9307, 0.7415], ["Ca", 0.5295, 0.256, 0.1799], ["O", 0.3276, 0.4832, 0.4133], ["O", 0.8806, 0.4918, 0.9236], ["Si", 0.14, 0.0436, 0.1458], ["Si", 0.8309, 0.7934, 0.6043], ["Ca", 0.9446, 0.6555, 0.838], ["O", 0.3889, 0.3137, 0.3029], ["O", 0.7961, 0.5843, 0.4279], ["O", 0.5612, 0.7272, 0.6836], ["O", 0.6712, 0.8265, 0.8403], ["O", 0.0881, 0.8766, 0.786], ["O", 0.8237, 0.7949, 0.4673], ["O", 0.6454, 0.5598, 0.0247], ["O", 0.7468, 0.7259, 0.2653], ["O", 0.1035, 0.6792, 0.7136], ["O", 0.4586, 0.5257, 0.5817], ["O", 0.1711, 0.1725, 0.1828], ["O", 0.9952, 0.5397, 0.1324], ["O", 0.8127, 0.0342, 0.262], ["Si", 0.0724, 0.2633, 0.2088], ["O", 0.3293, 0.3649, 0.9395], ["Si", 0.2173, 0.6189, 0.9256], ["Si", 0.2187, 0.8847, 0.3458], ["Si", 0.6168, 0.843, 0.7098], ["O", 0.09, 0.5898, 0.9265], ["O", 0.1303, 0.5939, 0.3036], ["Si", 0.9768, 0.137, 0.6182], ["Si", 0.0191, 0.3688, 0.7203], ["O", 0.4235, 0.3867, 0.7443], ["O", 0.71, 0.4964, 0.7875], ["O", 0.4221, 0.9361, 0.9781], ["O", 0.1322, 0.3927, 0.2216], ["O", 0.2327, 0.7486, 0.8817], ["O", 0.4275, 0.6304, 0.2595], ["O", 0.0556, 0.6336, 0.5043], ["O", 0.2848, 0.9498, 0.4378], ["O", 0.0622, 0.4707, 0.6374], ["Ca", 0.6022, 0.6076, 0.2087], ["Ca", 0.3258, 0.481, 0.1982], ["O", 0.5476, 0.7995, 0.1422], ["O", 0.7736, 0.3032, 0.887], ["Si", 0.6928, 0.0689, 0.3177], ["O", 0.8832, 0.8847, 0.8268], ["Ca", 0.1808, 0.1196, 0.4027], ["O", 0.0285, 0.2619, 0.6379], ["Ca", 0.7587, 0.8787, 0.1616], ["Ca", 0.8686, 0.1327, 0.1038], ["Si", 0.5158, 0.8925, 0.2311], ["Ca", 0.6983, 0.2258, 0.5051], ["O", 0.8215, 0.7383, 0.9735], ["O", 0.4132, 0.3195, 0.5311], ["O", 0.8536, 0.1488, 0.5738], ["O", 0.2909, 0.792, 0.2755], ["Ca", 0.6138, 0.6364, 0.8397], ["Si", 0.549, 0.4684, 0.0127], ["O", 0.0803, 0.3508, 0.8303], ["Si", 0.377, 0.0205, 0.07], ["Si", 0.3529, 0.5683, 0.5133], ["O", 0.7526, 0.9506, 0.9931]]}, "structure_after_r2scan": {"lattice_angstrom": [[11.973, -0.008, -0.159], [-0.008, 11.972, -0.01], [-0.159, -0.01, 12.174]], "sites_fractional": [["Ca", 0.5616, 0.0082, 0.8876], ["O", 0.8454, 0.6866, 0.6363], ["Ca", 0.3247, 0.2129, 0.8866], ["O", 0.9495, 0.8823, 0.6123], ["O", 0.5925, 0.3391, 0.9959], ["O", 0.735, 0.8835, 0.6314], ["O", 0.6891, 0.1385, 0.9586], ["Si", 0.0448, 0.4876, 0.2465], ["O", 0.6222, 0.1782, 0.2171], ["Ca", 0.6985, 0.5571, 0.6015], ["O", 0.6068, 0.3765, 0.6227], ["O", 0.2019, 0.3059, 0.4522], ["O", 0.5133, 0.1926, 0.8454], ["O", 0.7093, 0.1012, 0.4094], ["Si", 0.8061, 0.8424, 0.9084], ["O", 0.2995, 0.8098, 0.7047], ["O", 0.7457, 0.482, 0.2396], ["O", 0.4966, 0.5195, 0.8965], ["O", 0.9738, 0.0654, 0.7326], ["O", 0.9617, 0.701, 0.3443], ["O", 0.4316, 0.9919, 0.1969], ["O", 0.9489, 0.4636, 0.3376], ["O", 0.7931, 0.3838, 0.4514], ["O", 0.2841, 0.5574, 0.8386], ["O", 0.9227, 0.3664, 0.7643], ["Ca", 0.0401, 0.3978, 0.0007], ["Si", 0.6261, 0.2431, 0.9032], ["O", 0.979, 0.2497, 0.1096], ["Ca", 0.8269, 0.5637, 0.0817], ["Si", 0.0786, 0.6614, 0.3997], ["Si", 0.3207, 0.3586, 0.4238], ["O", 0.4826, 0.4675, 0.1251], ["Si", 0.3781, 0.4614, 0.8513], ["O", 0.6468, 0.9558, 0.2422], ["O", 0.149, 0.7724, 0.4279], ["O", 0.2605, 0.6118, 0.0535], ["Si", 0.8276, 0.7097, 0.3626], ["Si", 0.1352, 0.5823, 0.6313], ["O", 0.3825, 0.71, 0.4728], ["O", 0.3596, 0.1583, 0.0626], ["O", 0.0608, 0.0757, 0.5292], ["Ca", 0.3335, 0.7897, 0.0605], ["Ca", 0.8985, 0.074, 0.41], ["O", 0.5358, 0.931, 0.7066], ["Si", 0.8111, 0.4039, 0.8335], ["O", 0.0061, 0.9884, 0.1161], ["O", 0.2345, 0.9721, 0.1036], ["O", 0.0046, 0.2164, 0.338], ["Si", 0.1902, 0.7883, 0.7675], ["O", 0.266, 0.5862, 0.61], ["Ca", 0.0066, 0.3404, 0.4799], ["O", 0.5006, 0.8394, 0.3484], ["O", 0.1305, 0.9481, 0.2925], ["Ca", 0.4008, 0.8788, 0.584], ["Si", 0.4082, 0.7398, 0.3424], ["Si", 0.4775, 0.4028, 0.6191], ["Si", 0.809, 0.471, 0.3546], ["Si", 0.9847, 0.9304, 0.7336], ["Ca", 0.479, 0.2715, 0.165], ["O", 0.3149, 0.4989, 0.4239], ["O", 0.8588, 0.4313, 0.9547], ["Si", 0.1242, 0.0126, 0.1703], ["Si", 0.837, 0.8085, 0.5854], ["Ca", 0.9336, 0.6315, 0.8041], ["O", 0.3656, 0.3307, 0.3041], ["O", 0.7837, 0.5944, 0.4192], ["O", 0.605, 0.7121, 0.687], ["O", 0.6826, 0.847, 0.8405], ["O", 0.1105, 0.8984, 0.7693], ["O", 0.8159, 0.8115, 0.4504], ["O", 0.6476, 0.5619, 0.03], ["O", 0.7709, 0.729, 0.2441], ["O", 0.1064, 0.6874, 0.7112], ["O", 0.4744, 0.5352, 0.5733], ["O", 0.1506, 0.144, 0.2075], ["O", 0.9996, 0.531, 0.1331], ["O", 0.8211, 0.0658, 0.2343], ["Si", 0.054, 0.2438, 0.2191], ["O", 0.3484, 0.3757, 0.9447], ["Si", 0.2024, 0.6125, 0.9321], ["Si", 0.2167, 0.8711, 0.3659], ["Si", 0.6343, 0.8413, 0.7082], ["O", 0.0781, 0.5662, 0.9148], ["O", 0.1317, 0.5773, 0.3078], ["Si", 0.9953, 0.1407, 0.6225], ["Si", 0.0571, 0.3501, 0.7484], ["O", 0.4051, 0.4034, 0.732], ["O", 0.7662, 0.5193, 0.777], ["O", 0.4066, 0.9558, 0.9815], ["O", 0.1165, 0.3715, 0.2267], ["O", 0.2084, 0.7485, 0.8968], ["O", 0.4392, 0.6275, 0.2843], ["O", 0.0662, 0.5917, 0.5134], ["O", 0.2843, 0.9512, 0.4479], ["O", 0.0895, 0.466, 0.6803], ["Ca", 0.6024, 0.6203, 0.2032], ["Ca", 0.3191, 0.5025, 0.207], ["O", 0.5172, 0.7952, 0.1396], ["O", 0.7169, 0.3065, 0.8244], ["Si", 0.6927, 0.0853, 0.2778], ["O", 0.9039, 0.87, 0.8208], ["Ca", 0.1887, 0.1225, 0.4121], ["O", 0.0684, 0.2537, 0.6539], ["Ca", 0.8442, 0.89, 0.1743], ["Ca", 0.8512, 0.1187, 0.0555], ["Si", 0.5268, 0.8966, 0.2257], ["Ca", 0.7055, 0.2425, 0.5319], ["O", 0.8213, 0.7114, 0.9392], ["O", 0.4098, 0.3282, 0.5265], ["O", 0.883, 0.1882, 0.564], ["O", 0.2961, 0.7968, 0.2834], ["Ca", 0.6465, 0.6415, 0.8602], ["Si", 0.5513, 0.4675, 0.0141], ["O", 0.1282, 0.3164, 0.8539], ["Si", 0.3622, 0.0277, 0.0832], ["Si", 0.3598, 0.5833, 0.5188], ["O", 0.7992, 0.9293, 0.0055]]}, "run_times": ["r²SCAN and HSE06 on the channel's crystal in our DFT code (4 atoms): 11 s on 16 vCPUs (Intel Xeon).", "melt, quench and vibrations of the glass with PET-MAD, 6 runs (117 atoms): 1,856 to 2,880 s each on 4 vCPUs (AMD EPYC).", "r²SCAN relaxation of the glass in our DFT code, 6 runs (117 atoms): 149 to 402 s each on 16 vCPUs (AMD EPYC).", "levels of the glass in our DFT code, once with HSE06 and twice with dielectric-dependent PBE0, 6 runs (117 atoms): 276 to 575 s each on 16 vCPUs (AMD EPYC).", "melt and quench of the insulator on the channel with PET-MAD, 10 runs (294 atoms): 819 to 5,974 s each on 16 vCPUs (AMD EPYC, Intel Xeon).", "r²SCAN relaxation of the stack in our DFT code, 10 runs (384 atoms): 336 to 819 s each on 16 vCPUs (AMD EPYC, Intel Xeon)."]}